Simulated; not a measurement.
{"formula": "CaMo6Te8", "space_group": "R-3", "property": "band gap", "method": {"name": "HSE06, without phonons or spin–orbit coupling, but for the values that name the coupling", "program": "dft", "known_error": "In our tests HSE06 closed several narrow gaps, of up to 0.3 eV, and an optical one of 0.75 eV. A zero can also be false where the real crystal has a lower symmetry."}, "notes": ["The calculation keeps the crystal's symmetry, so it could miss a gap that needs orbitals or charges to order, or atoms to pair."], "structure": {"cell": {"a": 10.106, "c": 12.661}, "sites": [["Ca", "3a", 0, 0, 0], ["Mo", "18f", 0.0121, 0.1591, 0.4119], ["Te", "6c", 0, 0, 0.2379], ["Te", "18f", -0.0025, 0.3626, 0.2503]], "relaxed_in": "r²SCAN+rVV10", "starting_structure": "a guess, made by putting other elements into another crystal's structure, and relaxing or resizing it with learned potentials"}, "values": {"band_gap_eV": 0.0, "band_gap_with_spin_orbit_eV": 0.0}, "ground_state": {"method": "r²SCAN+rVV10", "program": "dft", "energy_above_hull_meV_per_atom": 27, "band_gap_eV": 0.0, "band_gap_with_spin_orbit_eV": 0.0, "magnetic_order": "none"}, "notes_on_the_results": {"notes": ["When HSE06 is made self-consistent with spin–orbit coupling, there is still no gap."]}, "run_times": {"this_property": ["HSE06 single point with band energies (15 atoms, 54 k-points, bands at 6 k-points): 73 s on 16 vCPUs (AMD EPYC).", "HSE06 single point (15 atoms, 54 k-points): 31 s on 16 vCPUs (AMD EPYC).", "r²SCAN+SOC single point with band energies (15 atoms, 81 k-points, with a search for the band edges over many further k-points): 23 s on 16 vCPUs (AMD EPYC).", "HSE06+SOC single point with band energies (15 atoms, 54 k-points, bands at 3 k-points): 21 min on 16 vCPUs (Intel Xeon).", "r²SCAN single point (15 atoms, 32 k-points): 10 s on 4 vCPUs (AMD EPYC).", "r²SCAN single point (15 atoms, 250 k-points): 13 s on 16 vCPUs (AMD EPYC).", "r²SCAN single point with band energies (15 atoms, 128 k-points, bands at 112 k-points): 18 s on 16 vCPUs (AMD EPYC).", "Together these used 6.2 vCPU-hours."]}}